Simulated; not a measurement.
{"formula": "KAlSiO4", "space_group": "P6_3", "property": "second-order optical susceptibility", "method": {"name": "r²SCAN perturbation theory to third order, for the electrons at low frequency with the ions held", "program": "The DFT code, with our own scripts for the figures over directions", "known_error": "In our tests on 17 crystals with gaps over 1.5 eV in r²SCAN, a main entry was typically 15% from the one measured with infrared light and at worst 3 times it, in NaNO₂, and small entries were far rougher."}, "notes": ["The response has local fields but no excitons, and keeps r²SCAN's own gap, which is about 5.3 eV on its k-mesh, though a mesh can miss the band edges.", "d is half of χ⁽²⁾, in Voigt's notation with x along a and z along c. Symmetry, and Kleinman's at low frequency, gives the entries that aren't listed, and all change sign in the inverted crystal.", "A powder's d is Kurtz and Perry's root mean square over orientations, which ignores phase matching. The largest d is a size, without its sign.", "Miller's ratio is the powder's d over the cube of the mean linear susceptibility.", "The remaining notes are on the crystal's structure and ground state.", "The gap in r²SCAN is typically 20 to 30% too narrow, by our tests."], "values": {"powder_d_pm_per_V": 0.21, "largest_d_with_pump_and_harmonic_polarised_alike_pm_per_V": 0.34, "light_polarised_for_that_d": "along c", "d_pm_per_V": {"d33": 0.34, "d31": -0.21}, "refractive_indices_for_light_polarised": {"across c": 1.537, "along c": 1.533}, "miller_ratio_pm_per_V": 0.086}, "measured": ["Measured: refractive index 1.54 (kalsilite, at 589 nm, in the basal plane).", "Measured: refractive index 1.533 (kalsilite, at 589 nm, along c, natural crystal, about 95% K end-member).", "Measured: refractive index 1.537 (kalsilite, at 589 nm, in the basal plane).", "Measured: refractive index 1.535 (kalsilite, at 589 nm, along c)."], "structure": {"cell": {"a": 5.147, "c": 8.777}, "sites": [["K", "2a", 0, 0, 0], ["Al", "2b", "1/3", "2/3", 0.1929], ["Si", "2b", "1/3", "2/3", 0.8108], ["O", "2b", "1/3", "2/3", 0.9951], ["O", "6c", 0.0149, 0.6239, 0.7527]], "relaxed_in": "r²SCAN", "starting_structure": "a calculated one from the Materials Project"}, "ground_state": {"method": "r²SCAN", "program": "dft", "energy_above_hull_meV_per_atom": 0, "magnetic_order": "none"}, "run_times": {"this_property": ["r²SCAN DFPT Raman tensors and χ⁽²⁾ with their ground state (14 atoms, 18 k-points, 48-point k-mesh for the density and further k-points of its own for the field's response): 21 s on 16 vCPUs (AMD EPYC)."]}}